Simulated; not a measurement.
{"formula": "CrVO5", "space_group": "Pnma", "property": "Bader charges", "method": {"name": "r²SCAN+U (U = 1 eV on Cr and 1 eV on V), with Bader's analysis of the density", "program": "our DFT code", "known_error": "In our tests on over 100 crystals, our DFT code's and VASP's mean charges of an element differed by 0.01 e in the median, and by about 0.3 e at most, in perchlorates, where our DFT code's match a calculation with all the electrons."}, "notes": ["Sites are numbered by element in the order of the structure's list, and are given only where an element's atoms differ by 0.05 e or more.", "A Bader charge is not an oxidation state: in a salt it's usually smaller, and in an alloy it also counts how the atoms share the space.", "Our own script averages the atoms' charges, and gives any maximum of the density on a bond between two like atoms of a non-metal or metalloid to those atoms.", "The remaining notes are on the crystal's structure and ground state.", "r²SCAN+U can choose the wrong magnetic order, or give one to a crystal that really has none.", "A U can give moments to a compound with one d electron that really has none, as it does the metal SrVO₃, and VO₂, whose ions really pair."], "structure": {"cell": {"a": 7.355, "b": 6.558, "c": 7.669}, "sites": [["Cr", "4c", 0.122, 0.25, 0.1246], ["V", "4c", 0.3387, 0.25, 0.737], ["O", "4c", 0.1234, 0.25, 0.6921], ["O", "4c", 0.296, 0.25, 0.9932], ["O", "4c", 0.4399, 0.25, 0.4996], ["O", "8d", 0.1244, 0.0459, 0.25]], "relaxed_in": "r²SCAN+U (U = 1 eV on Cr and 1 eV on V)", "starting_structure": "a calculated one from the Alexandria database"}, "values": {"mean_charges_e": {"Cr": 2.23, "V": 2.23, "O": -0.89}, "charges_of_unlike_sites_e": {"O1": -0.86, "O2": -0.87, "O3": -0.92, "O4": -0.9}, "mean_basin_volumes_Å3": {"Cr": 7.2, "V": 7.1, "O": 15.6}}, "ground_state": {"method": "r²SCAN+U", "program": "our DFT code", "energy_above_hull_meV_per_atom": 90, "magnetic_order": "antiferromagnetic"}, "notes_on_the_results": {"notes": ["The remaining notes are on the crystal's structure and ground state.", "Another structure of this formula, one built by analogy with a form of VMoO₅, in space group P4/n, lies 13 meV per atom below the crystal."]}, "run_times": {"this_property": ["Our DFT code, r²SCAN+U single point with Bader charges (56 atoms, 54 k-points, spin-polarised): 2.7 min on 16 vCPUs (AMD EPYC)."]}}